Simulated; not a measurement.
{"formula": "MgBe2Te3", "space_group": "Cc", "property": "point defect", "of": {"defect": "Al on Be's site", "site": ["Be", "4a", 0.497, 0.2427, 0.9929]}, "method": {"name": "r²SCAN+rVV10 supercell at one k-point, searched from several starting structures in PBEsol, corrected for its size, and set against HSE06's band edges", "program": "VASP 6.6.1, with our DFT code for the band edges and the permittivity, and pydefect 0.10.1 for the correction"}, "notes": ["Charges from +1 to −1 were calculated, in a supercell of 48 atoms whose images lie 11.0 Å apart. There, at one mean-value k-point, away from Γ, VASP relaxed 13 defect structures with PBEsol, and then, with r²SCAN+rVV10, the best at each charge that the defect held. A relaxation stops, often at its first step in the second functional, once it is predicted to gain under 4 meV more in the first or 8 meV in the second, and that gain is counted. One that runs out of steps may have up to 50 meV left. The size correction (after Kumagai and Oba) uses a static permittivity of 8.2 to 8.3 by axis. Of two sites it is on the one that is lowest at a charge of +1, by 0.03 eV in PBEsol. Its other charges were started only there, and on another site its levels may differ.", "The remaining notes are on the crystal's structure and ground state.", "The gap in r²SCAN+rVV10 is typically 20 to 30% too narrow, by our tests.", "With spin–orbit coupling a gap in r²SCAN+rVV10 is usually too narrow, so it needn't be nearer the real one than the gap without."], "caution": "Some of these results are doubtful; see the notes after them.", "values": {"host_band_gap_eV": 2.76, "stable_charges": null, "transition_levels": [{"charges": "+1/0", "above_valence_band_eV": null, "below_conduction_band_eV": null}, {"charges": "0/-1", "above_valence_band_eV": null, "below_conduction_band_eV": null}], "formation_energy_with_fermi_level_at_valence_band_top_eV": {"+1": -1.09, "0": null, "-1": 3.57}, "formation_energy_with_fermi_level_in_mid_gap_eV": null, "growth_for_these_energies": {"favours_the_defect": "most", "chemical_potentials_from_elements_at_0_K_eV": {"Al": 0.0, "Be": 0.0}, "in_equilibrium_with": ["the phases into which the crystal would decompose, in its place", "elemental Al", "solid BeTe from the Materials Project", "solid MgTe from the Materials Project", "solid MgAl₂Te₄ (structure by analogy)"]}, "unpaired_electrons": {"+1": 0, "0": 1, "-1": 0}}, "structure": {"cell": {"a": 7.219, "b": 12.614, "c": 7.152, "beta": 108.58}, "sites": [["Mg", "4a", 0, 0.0862, 0], ["Be", "4a", 0.0011, 0.4165, 0.9937], ["Be", "4a", 0.497, 0.2427, 0.9929], ["Te", "4a", 0.3554, 0.3986, 0.0976], ["Te", "4a", 0.3602, 0.233, 0.6262], ["Te", "4a", 0.4034, 0.08, 0.1295]], "relaxed_in": "r²SCAN+rVV10", "starting_structure": "a calculated one from the Alexandria database"}, "ground_state": {"method": "r²SCAN+rVV10", "program": "our DFT code", "energy_above_hull_meV_per_atom": 45, "magnetic_order": "none"}, "notes_on_the_results": {"notes": ["Aligned by the mean electrostatic potential, HSE06's valence-band top lies 0.28 eV below r²SCAN+rVV10's, and its conduction-band bottom 0.11 eV above r²SCAN+rVV10's, whose gap is 2.37 eV with the supercell's settings. These values leave out spin–orbit coupling, which narrows the ground state's gap by 0.26 eV. Unless it is said below, a deep level stays put while those edges move, so its depth changes by that edge's shift.", "At a charge of +1, it has 4 Te at 2.59 to 2.63 Å, where Be had 4 Te at 2.44 to 2.51 Å. At a charge of −1, it has 3 Te at 2.68 to 2.81 Å, 2 Mg at 2.79 to 3.01 Å and 1 Be at 3.21 Å, where Be had 4 Te at 2.44 to 2.51 Å (of which 1 Te is now 4.07 Å away), and lies 1.7 Å off the site. At a charge of 0 the defect has the localised electron. 28% of its orbital is on one Al, with 42% in all on three Te nearby. The Al's 4 bonds to Te, of 2.59 to 2.63 Å, lengthen by between 0.08 and 0.12 Å. The Al moves 0.28 Å relative to those neighbours.", "These energies put the crystal 45 meV per atom above its competing phases of other formulas, so it is taken as level with them, which narrows the chemical potentials' range or fixes them.", "The following capture's numbers are only for information, and aren't settled, since the energy of one of its two charges isn't. At a charge of 0 the defect can capture a hole from the valence-band top, which frees 2.24 eV. The atoms then move, by 5.5 amu^½ Å in mass-weighted distance, and give 0.50 eV to phonons, so the emission peaks at 1.74 eV. Of that relaxation, 0.07 eV is the correction for the cell's size, mostly for the ions' polarisation beyond it. The motion and its forces are only those within the cell. By the forces that set off that motion, the phonons' mean energy is 24 meV, and so the Huang–Rhys factor is 21. That makes the band 0.26 eV wide at half its height in the cold, and 0.39 eV at 300 K. The two states' parabolas cross 1.5 eV up, which is the classical barrier to capture without light. Any error in HSE06's gap passes into these energies.", "At a charge of 0 the electron is loosely trapped. In our tests such ones came out up to 1.1 eV deeper than in HSE06, so that charge's energy and levels aren't settled. That charge may be the lowest in mid-gap, so the energy there isn't settled.", "These numbers aren't settled, and are only for information. The charges that came out stable are +1, 0 and −1. With the Fermi level at the valence-band top, the formation energy came out at 1.15 eV at a charge of 0. A localised carrier's energy is from an orbital of the distorted cell without it, and moves with its band edge from r²SCAN to HSE06. Counted from the valence-band top, the runs put the level (+1/0) at 2.24 eV and the level (0/−1) at 2.42 eV. In mid-gap the formation energy came out at 0.29 eV.", "With the Fermi level less than 1.09 eV above the valence-band top its energy is below zero, so it would form until it had pushed the Fermi level back.", "Only the nearest neighbours are listed, so longer bonds may be left out. HSE06 often makes so wide a gap too narrow, by a few tenths of an eV or, in the widest, by over 2 eV, so levels may lie further from one edge or both than is given, and one just inside the true gap may be missed. The edges' error also passes into the formation energies of charged states, and of those with a shallow or localised carrier."], "on_the_method": {"known_error": "Twenty donors' levels were 0.15 eV from measured ones on average, but the seven deeper than 0.1 eV were 0.4 off and the worst 1.4; formation energies were 0.5 eV off for Schottky and Frenkel pairs, nearly all in halides, and a like calculation of neutral oxygen vacancies was 0.8 eV off."}}, "run_times": {"this_property": ["Our DFT code, r²SCAN single point, 2 runs (12 atoms): 15 s (36 k-points) and 30 s (135 k-points) on 4 vCPUs (AMD EPYC).", "Our DFT code, r²SCAN single point with band energies (12 atoms, 36 k-points, bands at 79 k-points): 15 s on 16 vCPUs (AMD EPYC).", "Our DFT code, r²SCAN single point with band energies, 2 runs (12 atoms, 36 k-points): 17 s (bands at 8 k-points) and 21 s (bands at 20 k-points) on 4 vCPUs (AMD EPYC).", "Our DFT code, HSE06 single point with band energies (12 atoms, 36 k-points, bands at 1 k-point): 4.2 min on 16 vCPUs (Intel Xeon).", "Our DFT code, r²SCAN single point with band energies (12 atoms, 4×4×4 k-mesh, bands at 4 k-points): 16 s on 4 vCPUs (Intel Xeon 6975P-C).", "Our DFT code, r²SCAN DFPT Γ-point phonons, permittivity and Born charges with their ground state (12 atoms, 60 k-points, further k-points of its own for the field's response): 6.7 min on 4 vCPUs (Intel Xeon Platinum 8488C).", "pydefect, finite-size charge corrections, 16 runs: 2 s each on 4 vCPUs (AMD EPYC), summing to 32 s.", "Its runs, timed or not, include those on the perfect crystal, and any on an element, but not those behind its hull of competing phases."]}}